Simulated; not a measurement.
{"formula": "C14H12Br2N2Pb", "space_group": "C2/c", "property": "Bader charges", "method": {"name": "r²SCAN+rVV10, with Bader's analysis of the density", "program": "our DFT code", "known_error": "In our tests on over 100 crystals, our DFT code's and VASP's mean charges of an element differed by 0.01 e in the median, and by about 0.3 e at most, in perchlorates, where our DFT code's match a calculation with all the electrons."}, "notes": ["Sites are numbered by element in the order of the structure's list, and are given only where an element's atoms differ by 0.05 e or more.", "A Bader charge is not an oxidation state: in a salt it's usually smaller, and in an alloy it also counts how the atoms share the space.", "Our own script averages the atoms' charges, and gives any maximum of the density on a bond between two like atoms of a non-metal or metalloid to those atoms.", "The values leave out spin–orbit coupling.", "The remaining notes are on the crystal's structure and ground state.", "Without spin–orbit coupling, the gap in r²SCAN+rVV10 of a halide of Tl or Pb is typically about 10% too narrow."], "values": {"mean_charges_e": {"N": -1.33, "H": 0.07, "Pb": 1.25, "C": 0.14, "Br": -0.68}, "charges_of_unlike_sites_e": {"H1": 0.1, "H2": 0.08, "H3": 0.07, "H4": 0.05, "H5": 0.1, "H6": 0.02, "C1": -0.03, "C2": 0.52, "C3": 0.0, "C4": 0.58, "C5": -0.03, "C6": -0.04, "C7": -0.03}, "mean_basin_volumes_Å3": {"N": 14.7, "H": 6.7, "Pb": 25.1, "C": 9.9, "Br": 42.1}}, "structure": {"cell": {"a": 18.431, "b": 11.809, "c": 7.31, "beta": 111.96}, "sites": [["N", "8f", 0.0743, 0.2886, 0.3972], ["H", "8f", 0.0653, 0.3234, 0.8829], ["H", "8f", 0.1588, 0.137, 0.7072], ["H", "8f", 0.178, 0.4288, 0.1065], ["H", "8f", 0.1772, 0.12, 0.4886], ["H", "8f", 0.2426, 0.3864, 0.7334], ["H", "8f", 0.2464, 0.191, 0.694], ["Pb", "4e", 0, 0.1024, 0.25], ["C", "8f", 0.036, 0.4024, 0.8228], ["C", "8f", 0.0383, 0.3883, 0.3268], ["C", "8f", 0.0743, 0.4937, 0.3995], ["C", "8f", 0.1455, 0.2887, 0.5381], ["C", "8f", 0.1492, 0.4916, 0.5489], ["C", "8f", 0.1842, 0.1779, 0.6105], ["C", "8f", 0.1846, 0.3901, 0.6186], ["Br", "8f", 0.0997, 0.106, 0.009]], "relaxed_in": "r²SCAN+rVV10", "starting_structure": "a measured one from the Crystallography Open Database"}, "ground_state": {"method": "r²SCAN+rVV10", "program": "our DFT code", "energy_above_hull_meV_per_atom": 142, "magnetic_order": "none"}, "notes_on_the_results": {"notes": ["The basins leave out 3% of the cell, where the density is under 0.001 electrons per bohr³."]}, "run_times": {"this_property": ["Our DFT code, r²SCAN+rVV10 single point with Bader charges (62 atoms, 60 k-points): 31 s on 16 vCPUs (AMD EPYC)."]}}